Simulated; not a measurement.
{"formula": "Na2TeBr6", "space_group": "R-3", "property": "band gap", "method": {"name": "HSE06, without phonons or spin–orbit coupling, but for the values that name the coupling", "program": "dft", "known_error": "In our tests on 150 semiconductors to which it gave 1 to 4 eV, HSE06 missed the measured gap by 0.3 eV on average, and was up to about 1 eV too narrow in ionic ones."}, "notes": ["The change that spin–orbit coupling makes to the gap is from HSE06 made self-consistent with it.", "In our tests on 16 gaps under 4 eV, HSE06 with the coupling was 0.2 eV narrower than measured on average, and it can be 1 eV narrower in an ionic crystal.", "Coordinates of k are in the reciprocal axes of the conventional cell."], "values": {"band_gap_eV": 3.22, "gap_type": "indirect", "valence_top_at": "zone-boundary point k = (0, 0, 1.5)", "conduction_bottom_at": "zone-boundary point k = (0.5, 0, 0.5)", "least_direct_gap_eV": 3.37, "least_direct_gap_at": "zone-boundary point k = (0, 0, 1.5)", "band_gap_with_spin_orbit_eV": 2.92, "least_direct_gap_with_spin_orbit_eV": 3.09}, "structure": {"cell": {"a": 7.161, "c": 18.58}, "sites": [["Na", "6c", 0, 0, 0.3254], ["Te", "3a", 0, 0, 0], ["Br", "18f", 0.0164, 0.3187, 0.0851]], "relaxed_in": "r²SCAN+rVV10", "starting_structure": "a calculated one, made by putting other elements into a structure from the Materials Project or the Crystallography Open Database and relaxing it with the learned potential PET-OMat"}, "ground_state": {"method": "r²SCAN+rVV10", "program": "dft", "energy_above_hull_meV_per_atom": 0, "band_gap_eV": 2.77, "band_gap_with_spin_orbit_eV": 2.49, "magnetic_order": "none"}, "run_times": {"this_property": ["HSE06 single point with band energies, 2 runs (9 atoms): 14 s (16 k-points, bands at 3 k-points) and 17 s (50 k-points, bands at 5 k-points) on 16 vCPUs.", "HSE06+SOC single point with band energies (9 atoms, 16 k-points, bands at 3 k-points): 73 s on 16 vCPUs (Intel Xeon).", "Together these used 28 vCPU-minutes."]}}